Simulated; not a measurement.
{"formula": "Hf5Si3", "space_group": "P6_3/mcm", "property": "core-level shift in X-ray photoemission", "of": {"line": "Si 2p", "reference": "silicon, in space group 227"}, "method": {"name": "r²SCAN without spin–orbit coupling, with a core electron lifted to the Fermi level on one atom in a supercell of 96 atoms, and the valence electrons relaxed (ΔSCF). Our own script subtracts the reference crystal's result", "program": "VASP 6.6.1, with our DFT code and pydefect 0.10.1 for a charged supercell's images", "known_error": "In our tests on 43 lines of metals it missed the measured shifts by 0.3 eV on average, and Pd's and Pt's in intermetallics were about 0.6 too high."}, "notes": ["The reference is counted from its valence band's top, so the shift is higher than it would be from its Fermi level, by up to its gap. The reference's hole is corrected for its periodic images, and that is subtracted with it.", "A positive shift is a higher binding energy than the reference's. The initial-state part is from the level's depth in the ground state, and the screening part is positive where the hole is screened less well than in the reference. Satellites, vibrations and surfaces are left out.", "The level's depth is from the crystal's own cell, and the screening part from two runs of the supercell with the same settings, with the hole and without. There the hole's atom is a species of its own, and the others may have softer PAW files.", "The reference was calculated at its measured structure."], "values": {"binding_energy_from_the_fermi_level_eV": 98.37, "binding_energy_shift_eV": -0.42, "initial_state_part_eV": -0.18, "screening_part_eV": -0.25, "counted_from": "the Fermi level", "reference_counted_from": "the valence band's top"}, "structure": {"cell": {"a": 7.863, "c": 5.479}, "sites": [["Hf", "4d", "1/3", "2/3", 0], ["Hf", "6g", 0.2529, 0, 0.25], ["Si", "6g", 0.6095, 0, 0.25]], "relaxed_in": "r²SCAN", "starting_structure": "a calculated one from the Materials Project"}, "ground_state": {"method": "r²SCAN", "program": "our DFT code", "energy_above_hull_meV_per_atom": 38, "magnetic_order": "none"}, "run_times": {"this_property": ["Our DFT code, r²SCAN DFPT permittivity and Born charges with their ground state (2 atoms, 9×9×9 k-mesh, 10×10×10 k-mesh for the field's response in a reduced basis): 9 s on 4 vCPUs (Intel Xeon).", "pydefect, image-charge correction: 2 s on 4 vCPUs (AMD EPYC).", "Its runs, timed or not, include those on its reference."]}}